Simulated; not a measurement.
{"step": "Si–O + HF → Si–F + H–O", "site": "one of the stack's own Si–O bonds", "place": "0.7 Å into the amorphous SiO₂ from interface 1, 4H-SiC(11-20) under nitrided SiO₂", "stack": "nitrided SiO₂ on 4H-SiC(11-20)", "series": ["the reactions of one bond (at Si174–O246, one of the stack's own Si–O bonds) in a stack of nitrided SiO₂ on 4H-SiC(11-20), by the reagent", "the step X–Y + HF → X–F + H–Y (X and Y are the bond's own atoms), at the bonds of one interface in a stack of nitrided SiO₂ on 4H-SiC(11-20), at interface 1, 4H-SiC(11-20) under nitrided SiO₂"], "model": "The clean cell has 251 atoms and is 10.7 × 10.1 Å in the plane. It repeats 15 Å of 4H-SiC and 12 Å of amorphous SiO₂, with no vacuum. In the plane the 4H-SiC has r²SCAN's lattice constant (a = 3.078 Å). The film is one small, fully bonded network of about 2.3 g/cm³, which stands in for the glass. Each face has seven Si–O and one C–Si bonds to the film, with six threefold N atoms in place of C. The cell is one of 48 networks that were annealed by switching bonds under a model of springs, with four H atoms on chosen sorts of site. The learned potential PET-MAD relaxed the lowest, and r²SCAN chose among eight for a low energy, a clean gap, a small field in the channel and a usual density. The cell was aged until 47 anneals and pushes with PET-MAD proposed nothing that r²SCAN put 0.01 eV lower. r²SCAN then relaxed its atoms and its period. A real interface has many local structures, and this is only one.", "method": "Plane-wave PAW DFT in our DFT code, with waves that fade out about a cutoff of 510 eV and end at 561, the one k-point (¼, ¼, ¼) and 0.01 eV of Gaussian smearing. A model of springs sketched routes for this step, with its possible partners and the sides from which they meet. PET-MAD and another learned potential followed those, and proposed 3 routes. The meta-GGA r²SCAN took a single point at each one's top, and relaxed the ends of the lowest 2, with all atoms free in a fixed lattice. It ran a climbing-image nudged elastic band of five inner images on 2 of them, and the one with about the lowest top is given, with a preference for the named bonds and for low ends. The screened hybrid HSE06 then relaxed that route's ends and band again. The values in the double range-separated hybrid HISS are single points on HSE06's structures. The values in r²SCAN+rVV10 and the GGA RPBE are single points on r²SCAN's structures. The periodic images of each stage's fitted dipole are removed by this study's own model of layered dielectrics. Every functional's start, top and end were solved with a search for lower electronic states. This is one step at one site of one model, and another mechanism can be lower. The energies have no vibrations, tunnelling or temperature.", "known_errors": "Against 10 measured activation energies of H₂'s reaction with dangling bonds and of the H's loss, with zero-point terms, HSE06 was 0.35 eV off on average (16% of their size). That missed our marks, but beat predicting no change between like cases. The others' mean misses were: HISS 0.36 eV (17%), r²SCAN 0.39 eV (18%). At the Si and Ge of a channel, its barriers counted from H₂ in the gas were on average 0.33 eV too low (21%), and its energies to free an H atom 0.48 eV too high (18%). Some of the measured barriers count from H₂ dissolved in the oxide, which could move that first error by 0.1 eV (6%) either way. Those are all in Si, SiGe, SiC or SiO₂, and no other material's, passivant's or step's energy was checked. In 162 cases drawn at random, a wider search from another seed found a top over 0.1 eV lower in r²SCAN for 11, by up to 1.05 eV (65% of its barrier). In 124 cases, VASP's r²SCAN barrier on the same structures differed by 0.01 eV on average (0.9%).", "notes": ["In HSE06 and r²SCAN the program warned that an end may lie above its minimum, which would make the barrier from it too low.", "In HSE06 the path dips at least 0.06 eV under its end on that side of the top, so the barrier from that dip is higher."], "conventions": "The reaction energy is the end's less the start's. Each is this route's own local minimum, with the reactants or the products side by side, and their lowest form can lie well under it. Atoms keep their numbers in the clean stack, but for added ones and the site's own H, which follow those, and z runs across the layers. Each near atom is given in one periodic image, so a bond may cross the cell's edge. An IAO charge is an atom's charge in our DFT code's intrinsic atomic orbitals.", "bonds_in_HSE06": {"broken": ["Si174–O246", "F252–H253"], "formed": ["Si174–F252", "O246–H253"]}, "barrier_eV": {"HSE06": 1.11, "HISS": 1.18, "r²SCAN": 1.11, "r²SCAN+rVV10": 1.11, "RPBE": 1.05}, "reverse_barrier_eV": {"HSE06": 0.15, "HISS": 0.19, "r²SCAN": 0.17, "r²SCAN+rVV10": 0.17, "RPBE": 0.12}, "reaction_energy_eV": {"HSE06": 0.96, "HISS": 0.99, "r²SCAN": 0.94, "r²SCAN+rVV10": 0.95, "RPBE": 0.94}, "eV over the neutral site alone and HF in the gas": {"start": {"HSE06": 0.17, "HISS": 0.13, "r²SCAN": -0.08, "r²SCAN+rVV10": -0.26, "RPBE": 0.54}, "top": {"HSE06": 1.28, "HISS": 1.31, "r²SCAN": 1.04, "r²SCAN+rVV10": 0.85, "RPBE": 1.6}, "end": {"HSE06": 1.13, "HISS": 1.13, "r²SCAN": 0.87, "r²SCAN+rVV10": 0.68, "RPBE": 1.48}}, "agreement_of_the_functionals": {"spread_of_the_barrier": "0.13 eV, or 12% of HSE06's barrier", "all_give_the_reaction_energy_one_sign": true}, "paths": {"HSE06": {"distance_along_it_angstrom": [0.0, 0.71, 1.45, 2.15, 2.86, 3.6, 4.59], "uncorrected_energy_eV": [0.0, 0.1, 0.05, 0.29, 1.1, 0.89, 0.95], "lengths_angstrom": {"Si174–O246": [1.65, 1.66, 1.68, 1.7, 1.81, 1.95, 2.69], "Si174–F252": [2.98, 3.01, 3.0, 2.6, 1.92, 1.67, 1.61], "O246–H253": [2.53, 1.95, 1.57, 1.47, 1.08, 0.97, 0.96], "F252–H253": [0.95, 0.93, 0.95, 0.96, 1.27, 1.92, 1.89]}}, "r²SCAN": {"distance_along_it_angstrom": [0.0, 0.7, 1.37, 2.1, 2.82, 3.6, 4.58], "uncorrected_energy_eV": [0.0, 0.1, 0.06, 0.3, 1.11, 0.89, 0.94], "lengths_angstrom": {"Si174–O246": [1.65, 1.67, 1.69, 1.7, 1.82, 1.97, 2.71], "Si174–F252": [2.99, 3.01, 3.01, 2.61, 1.93, 1.67, 1.62], "O246–H253": [2.52, 1.95, 1.59, 1.47, 1.09, 0.97, 0.96], "F252–H253": [0.95, 0.93, 0.95, 0.97, 1.28, 1.94, 1.89]}}}, "hydrogen's_vibrations_in_r²SCAN": {"moving_atoms_with_all_others_held": ["H253"], "harmonic_modes_per_cm": {"start": [739, 851, 3247], "top": [648, 953, 2143], "end": [512, 876, 3715]}, "note": "The top's unstable mode needs atoms that are held here, so it isn't among these, and the top's zero-point term keeps a mode too many.", "zero_point_energy_to_add_eV": {"barrier": {"H": -0.068, "D": -0.048}, "reverse_barrier": {"H": -0.084, "D": -0.06}, "reaction_energy": {"H": 0.016, "D": 0.012}}}, "rates": {"about": "Estimates as (kT/h) exp(−barrier/kT), with any zero-point term above, and with no entropy or tunnelling. They are for atoms that already lie as at that end, so the supply of a reactant isn't in them. A barrier under 0.15 eV has none, nor has a path with no top between its ends, or an end that is held or that lies over a dip. The isotope ratio is from the harmonic partition functions of the modes above. An error of 0.1 eV is a factor of 18 at 125 °C, and of 6 at 400 °C.", "forward at 125 °C": {"log10_per_second": {"HSE06": -0.3, "HISS": -1.2, "r²SCAN": -0.3, "r²SCAN+rVV10": -0.3, "RPBE": 0.5}, "spread_in_decades": 1.7, "rate_over_that_with_D_for_every_moving_H": 1.8}, "forward at 400 °C": {"log10_per_second": {"HSE06": 5.3, "HISS": 4.8, "r²SCAN": 5.3, "r²SCAN+rVV10": 5.3, "RPBE": 5.8}, "spread_in_decades": 1.0, "rate_over_that_with_D_for_every_moving_H": 1.4}}, "electrons_in_HSE06": {"gap of 4H-SiC, eV": 3.13, "start": {"iao_charges": {"F252": -0.49, "H253": 0.43, "Si174": 1.66, "O246": -0.89}}, "top": {"iao_charges": {"F252": -0.55, "H253": 0.42, "Si174": 1.66, "O246": -0.79}}, "end": {"iao_charges": {"F252": -0.54, "H253": 0.4, "Si174": 1.69, "O246": -0.8}}}, "ends_in_HSE06": {"start": [{"atom": "F252", "bonds_angstrom": {"H253": 0.947}}, {"atom": "H253", "bonds_angstrom": {"F252": 0.947}}, {"atom": "Si174", "bonds_angstrom": {"O194": 1.613, "O246": 1.65, "O214": 1.65, "C158": 1.88}, "bond_angles_degrees": [103.0, 107.3, 107.9, 108.2, 114.7, 116.0]}, {"atom": "O246", "bonds_angstrom": {"Si159": 1.637, "Si174": 1.65}, "bond_angles_degrees": [128.0]}], "end": [{"atom": "F252", "bonds_angstrom": {"Si174": 1.614}}, {"atom": "H253", "bonds_angstrom": {"O246": 0.957}}, {"atom": "Si174", "bonds_angstrom": {"F252": 1.614, "O194": 1.62, "O214": 1.649, "C158": 1.949}, "bond_angles_degrees": [91.8, 101.2, 105.0, 108.4, 118.2, 132.8]}, {"atom": "O246", "bonds_angstrom": {"H253": 0.957, "Si159": 1.618}, "bond_angles_degrees": [120.0]}]}, "near_atoms_in_HSE06_angstrom": {"start": {"H253": [1.81, -0.1, -0.44], "O246": [-0.68, -0.44, -0.67], "F252": [1.66, -0.03, 0.5], "Si174": [-0.32, -2.04, -0.47], "O230": [0.83, 2.43, -0.3], "Si159": [-1.37, 0.29, -1.97], "O234": [-0.19, 1.64, 2.19], "O194": [-0.72, -2.46, 1.03], "Si186": [0.94, 2.46, 1.35], "O214": [1.27, -2.42, -0.71], "N160": [-1.28, 2.05, -2.04], "N146": [2.37, -0.42, -2.1], "O224": [-2.5, 1.84, 1.21], "C140": [-0.4, -0.36, -3.44], "O247": [2.37, 2.03, 1.98], "C158": [-1.3, -2.87, -1.85], "O241": [0.83, -1.49, 2.97], "Si167": [-1.74, 1.78, 2.63], "N152": [-2.97, -0.39, -2.13], "Si133": [1.36, 0.26, -3.41], "Si185": [-0.39, -2.49, 2.61], "Si145": [2.25, -2.19, -2.0], "Si139": [-0.45, -2.25, -3.43], "Si151": [-3.05, -2.15, -1.93], "O205": [3.84, -0.14, 2.12], "Si153": [3.98, 0.3, -1.91], "O222": [4.55, -0.18, -0.47], "Si157": [-1.31, -4.76, -1.86]}, "top, those over 0.1 Å from the start": {"H253": [0.0, 0.0, 0.0], "O246": [-0.8, -0.34, -0.65], "F252": [0.89, -0.66, 0.61], "Si174": [-0.13, -1.99, -0.33], "Si159": [-1.41, 0.35, -2.05], "O194": [-0.74, -2.55, 1.06], "O214": [1.35, -2.59, -0.75], "O247": [2.32, 1.88, 1.89], "C158": [-1.23, -2.79, -1.79], "O241": [0.82, -1.62, 3.05]}, "end, those over 0.1 Å from the start": {"H253": [-0.72, 0.38, 0.16], "O246": [-1.39, -0.01, -0.4], "F252": [0.66, -0.91, 0.15], "Si174": [0.01, -2.31, -0.31], "Si159": [-1.51, 0.42, -1.95], "O234": [-0.25, 1.59, 2.12], "O194": [-0.62, -2.84, 1.08], "O214": [1.48, -2.9, -0.77], "N160": [-1.32, 2.16, -2.09], "O224": [-2.58, 1.86, 1.28], "C140": [-0.43, -0.31, -3.34], "O247": [2.3, 1.89, 1.88], "C158": [-1.21, -2.79, -1.76], "Si185": [-0.37, -2.64, 2.68], "Si145": [2.32, -2.25, -2.03]}}, "other_routes_in_r²SCAN": ["Its top lies 0.00 eV over the given one's, and in it Si174–O246 doesn't change as named."], "run_times": ["r²SCAN relaxation in our DFT code (251 atoms): 35 s on 16 vCPUs (AMD EPYC).", "r²SCAN single point with a search for lower states in our DFT code, 4 runs (251 to 253 atoms): 76 to 92 s each on 16 vCPUs (AMD EPYC).", "sketches of the reaction's routes from a model of springs: 6 s on 2 vCPUs (AMD EPYC).", "searches for saddles and their ends with a learned potential, and not DFT (253 atoms): 25 s on one shared H100.", "r²SCAN single point in our DFT code, 3 runs (253 atoms): 27 to 164 s each on 16 vCPUs (AMD EPYC, Intel Xeon).", "r²SCAN relaxation of a reaction's end in our DFT code, 4 runs (253 atoms): 74 to 228 s each on 16 vCPUs (AMD EPYC, Intel Xeon).", "search of the reaction's routes with the learned potential PET-MAD (253 atoms): 959 s on 16 vCPUs (AMD EPYC).", "r²SCAN elastic band in our DFT code, 2 runs (253 atoms): 614 to 624 s each on 16 vCPUs (AMD EPYC, Intel Xeon).", "HSE06 relaxation in our DFT code (251 atoms): 246 s on 16 vCPUs (AMD EPYC).", "HSE06 single point with a search for lower states in our DFT code (251 atoms): 25 s on one H200.", "HSE06 relaxation of a reaction's end in our DFT code, 2 runs (253 atoms): 13 to 19 s each on one H100.", "HSE06 elastic band in our DFT code (253 atoms): 89 s on one H100.", "HSE06 single point with a search for lower states in our DFT code, 3 runs (253 atoms): 801 to 954 s each on 16 vCPUs (AMD EPYC, Intel Xeon).", "HISS single point with a search for lower states in our DFT code, 3 runs (253 atoms): 1,044 to 1,971 s each on 16 vCPUs (Intel Xeon).", "HISS single point with a search for lower states in our DFT code (251 atoms): 45 s on one H200.", "RPBE single point with a search for lower states in our DFT code, 4 runs (251 to 253 atoms): 60 to 73 s each on 16 vCPUs (AMD EPYC).", "r²SCAN+rVV10 single point with a search for lower states in our DFT code, 4 runs (251 to 253 atoms): 86 to 263 s each on 16 vCPUs (AMD EPYC, Intel Xeon).", "r²SCAN displacements of hydrogen in our DFT code, 3 runs (253 atoms): 114 to 125 s each on 16 vCPUs (AMD EPYC)."]}